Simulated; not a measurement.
{"formula": "Na4Ga3Ge3O12Br", "space_group": "P-43n", "property": "electric field gradients and quadrupole couplings", "method": {"name": "r²SCAN", "program": "dft", "known_error": "In our tests on 74 crystals, 83 quadrupole couplings of various elements lay typically 10% from the measured ones, and within 25% four times in five, though small ones can be far off."}, "notes": ["The gradients are for atoms at rest. Vzz is the tensor's principal value of largest size. A coupling is the size of eQVzz/h, for the isotope's tabulated quadrupole moment Q (Stone, IAEA, INDC(NDS)-0833, 2021).", "The remaining notes are on the crystal's structure and ground state.", "The gap in r²SCAN is typically 20 to 30% too narrow, by our tests."], "structure": {"cell": {"a": 9.176}, "sites": [["Na", "8e", 0.1768, 0.1768, 0.1768], ["Ga", "6c", 0.25, 0.5, 0], ["Ge", "6d", 0.25, 0, 0.5], ["O", "24i", 0.0787, 0.3604, 0.6467], ["Br", "2a", 0, 0, 0]], "relaxed_in": "r²SCAN", "starting_structure": "a calculated one from the Materials Cloud three-dimensional crystals database, as copied in the data set Massive Atomic Diversity"}, "values": {"sites": {"Na": {"Vzz_1e21_V_per_m2": 0.09, "asymmetry": 0.0, "isotope": "23Na", "quadrupole_coupling_size_MHz": 0.225, "highest_NQR_line_MHz": 0.113}, "Ga": {"Vzz_1e21_V_per_m2": -0.32, "asymmetry": 0.0, "Vzz_axis": "along ⟨100⟩", "isotope": "69Ga", "quadrupole_coupling_size_MHz": 1.31, "highest_NQR_line_MHz": 0.657}, "Ge": {"Vzz_1e21_V_per_m2": 0.55, "asymmetry": 0.0, "isotope": "73Ge", "quadrupole_coupling_size_MHz": 2.61, "highest_NQR_line_MHz": 0.435}, "O": {"Vzz_1e21_V_per_m2": 10.2, "asymmetry": 0.52, "isotope": "17O", "quadrupole_coupling_size_MHz": 6.29, "highest_NQR_line_MHz": 1.8}, "Br": {"Vzz_1e21_V_per_m2": 0.0}}}, "ground_state": {"method": "r²SCAN", "program": "dft", "energy_above_hull_meV_per_atom": 0, "magnetic_order": "none"}, "notes_on_the_results": {"notes": ["Among the atoms of Ga, Vzz lies along 3 different directions.", "By Löwdin's projections, Ga's p orbital along the axis of Vzz holds 0.41 electrons, and the two across it 0.41 each on average. These counts move charge from anions to cations, so they compare only between sites with like neighbours, and to about 0.03 electron. In our tests an imbalance of under 0.2 electron followed the gradient poorly."]}, "run_times": {"this_property": ["r²SCAN single point with electric field gradients (46 atoms, 54 k-points): 19 s on 16 vCPUs (AMD EPYC).", "r²SCAN single point (46 atoms, 54 k-points): 26 s on 16 vCPUs (AMD EPYC).", "Together these used 12 vCPU-minutes."]}}